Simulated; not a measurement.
{"formula": "ZrO2", "space_group": "Pca2_1", "property": "point defect", "of": {"defect": "Cr on Zr's site"}, "method": {"name": "DD-RSH-CAM supercell at one k-point, with the atoms relaxed from where r²SCAN left them after a search in PBEsol, and corrected for its size, with r²SCAN's changes of energy in a larger supercell of 192 atoms", "program": "VASP 6.6.1, with our DFT code for the band gap and the permittivities, and pydefect 0.10.1 for the correction", "known_error": "Only four levels of V to Ni in semiconductors were checked, which were 0.5 eV from measured ones on average and up to 1.2; those tests had no larger supercell and no relaxation in the hybrid. This method failed a later check on 3d metals on a host atom's site, though it would have passed without the cases in Ge. It missed 4 of 13 measured levels, and we allowed at most a fifth. With each missed one put at a band edge, it was off by 27% of the gap on average, and a guess of mid-gap by 28%. That leaves out 32 more, which it hadn't settled or hadn't been run for. Of the 8 in hosts other than Ge it missed 1, and was off by 19%, against that guess's 23%."}, "notes": ["Charges from +2 to −4 were calculated, in a supercell of 96 atoms whose images lie 10.6 Å apart. There, at one mean-value k-point, away from Γ, VASP relaxed 89 defect structures with PBEsol, and then, with r²SCAN, the best at each charge that the defect held. A relaxation stops, often at its first step in the second functional, once it is predicted to gain under 4 meV more in the first or 8 meV in the second, and that gain is counted. One that runs out of steps may have up to 50 meV left. The size correction (after Kumagai and Oba) uses a static permittivity of 22 to 28 by axis.", "The remaining notes are on the crystal's structure and ground state.", "The gap in r²SCAN is typically 20 to 30% too narrow, by our tests."], "caution": "Some of these results are doubtful; see the notes after them.", "values": {"stable_charges": null, "transition_levels": null}, "structure": {"cell": {"a": 5.287, "b": 5.073, "c": 5.098}, "sites": [["Zr", "4a", 0.0306, 0.2336, 0], ["O", "4a", 0.1342, 0.4323, 0.3582], ["O", "4a", 0.2294, 0.9637, 0.7512]], "relaxed_in": "r²SCAN", "starting_structure": "a calculated one from the Materials Project"}, "ground_state": {"method": "r²SCAN", "program": "our DFT code", "energy_above_hull_meV_per_atom": 17, "magnetic_order": "none"}, "notes_on_the_results": {"notes": ["VASP then relaxed the perfect cell and nine of the defect's structures in DD-RSH-CAM, on the same lattice. The perfect cell's atoms moved by up to 0.06 Å, which gained 0.17 eV, and the defect's structures were given the same moves beforehand. The valence-band top is the perfect cell's highest level, moved by r²SCAN's step from its k-point to the true top. The gap of 6.44 eV is DD-RSH-CAM's by our DFT code on r²SCAN's structure, plus the 0.04 eV by which relaxing widened it at the cell's k-point. DD-RSH-CAM's share of exact exchange falls from 100% at short range to 20% at long range, which is the inverse of the crystal's electronic permittivity, and is half way between at 0.3 Å. Where a band edge is made of d levels whose shell isn't full, DD-RSH-CAM's gap can be far too wide: by 1 to 3 eV in the monoxides from MnO to NiO (Liu et al., 2020, J. Phys.: Condens. Matter 32, 015502). In our tests it is 0.7 eV too wide in TiO₂, whose shell is empty, and in LiCoO₂, whose cobalt has no moment, it is 6.5 eV where HSE06 gives 4.2.", "With r²SCAN, VASP also relaxed the states that are stable or nearly so in a larger supercell, of 192 atoms whose images lie 14.4 Å apart, and corrected them likewise. That changed their energies by +0.11 eV at +2, +0.02 eV at +1, 0.00 eV at 0, +0.01 eV at −1 and +0.04 eV at −2. DD-RSH-CAM wasn't run in that cell, and its energies at those charges are given the same changes.", "Its levels in DD-RSH-CAM aren't settled, since not every run finished soundly.", "Counting from the valence-band top, the study from r²SCAN's energies, in HSE06's gap of 5.5 eV, has (+2/+1) at 0.96 eV; (+1/0) at 1.52 eV; (0/−1) at 2.08 eV; (−1/−2) at 4.44 eV. That puts (+2/+1) 4.53 eV, (+1/0) 3.97 eV, (0/−1) 3.42 eV and (−1/−2) 1.06 eV below HSE06's conduction-band bottom.", "These further numbers aren't settled. A state at a charge of −3 isn't counted, since some of the charge is in a band. If it is counted, then by DD-RSH-CAM's own states, at +2, +1, 0, −1, −2, −3 and −4, (+1/−1) lies 1.65 eV above the valence-band top, (−1/−2) lies 1.80 eV below the conduction-band bottom and (−2/−3) lies 0.16 eV below the conduction-band bottom. The energy of so spread an electron depends on the cell. At its one k-point, the perfect crystal's lowest empty level lies 0.06 eV above the conduction-band bottom, and the electron gains up to 0.34 eV by exchange with itself.", "The functionals r²SCAN and HSE06 agree that this defect can turn positive (a donor level) or negative (an acceptor level), and that it is stable at a charge of +2, +1, 0, −1 and −2. A level counts here however deep it is, and needn't dope the crystal. The defect has no settled list of charges in DD-RSH-CAM. Of the levels that can be compared, (+2/+1) differs most: r²SCAN and HSE06 put it 17% and 7% of the way up their gaps, and differ by 10% of the gap. Levels that aren't settled in DD-RSH-CAM are left out of this comparison, and the functionals may differ more on those. These results aren't independent: each hybrid starts from r²SCAN's structures and spins and tries no other charge, and r²SCAN takes HSE06's band edges.", "Across a series of dopants on Zr's site in this crystal, r²SCAN, HSE06 and DD-RSH-CAM agree on the trend of the levels that all three give as values. Among 12 dopants, 24 pairs of those levels have the same charges and lie at least 5% of the gap apart in some functional, and all three put 24 of these pairs in the same order. That leaves out any level that one of them doesn't settle, on which they may agree less. On whether a dopant can turn positive, negative, both or neither anywhere in the gap, they agree for 9 of the 10 whose stable charges all three give.", "The remaining notes are on the crystal's structure and ground state.", "The crystal lies 17 meV per atom above another structure of this formula, a measured one (COD 2300296) in space group P2_1/c."]}, "run_times": {"this_property": ["Our DFT code, r²SCAN DFPT permittivity and Born charges with their ground state (12 atoms, 72 k-points, further k-points of its own for the field's response): 13 s on 16 vCPUs (Intel Xeon).", "Our DFT code, RPA@r²SCAN dielectric matrix at one q-point with its ground state (12 atoms, 4 k-points, 1,227 empty bands, 150 eV screening cutoff): 19 s on 16 vCPUs (AMD EPYC).", "Our DFT code, DD-RSH-CAM single point (12 atoms, 36 k-points): 30 s on 16 vCPUs (Intel Xeon).", "Our DFT code, DD-RSH-CAM's screened stand-in single point with band energies (12 atoms, 36 k-points, bands at 8 k-points): 47 s on 16 vCPUs (Intel Xeon).", "Our DFT code, r²SCAN single point (12 atoms, 72 k-points): 4 s on 4 vCPUs (AMD EPYC).", "Our DFT code, HSE06 single point with band energies (12 atoms, 36 k-points, bands at 8 k-points): 55 s on 16 vCPUs (Intel Xeon).", "Our DFT code, r²SCAN single point with band energies (12 atoms, 128 k-points, bands at 4 k-points): 6 s on 4 vCPUs (AMD EPYC).", "Our DFT code, r²SCAN DFPT Γ-point phonons, permittivity and Born charges with their ground state (12 atoms, 72 k-points, further k-points of its own for the field's response): 13 s on 16 vCPUs (AMD EPYC).", "pydefect, finite-size charge corrections, 74 runs: 2 to 5 s each on 4 vCPUs, summing to 3.8 min.", "Its runs, timed or not, include those on the perfect crystal, and the semilocal search for the defect's structures."]}}